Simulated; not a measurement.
{"formula": "InPO4·2H2O", "space_group": "P2_1/c", "property": "Bader charges", "method": {"name": "r²SCAN, with Bader's analysis of the density", "program": "our DFT code", "known_error": "In our tests on over 100 crystals, our DFT code's and VASP's mean charges of an element differed by 0.01 e in the median, and by about 0.3 e at most, in perchlorates, where our DFT code's match a calculation with all the electrons."}, "notes": ["Sites are numbered by element in the order of the structure's list, and are given only where an element's atoms differ by 0.05 e or more.", "A Bader charge is not an oxidation state: in a salt it's usually smaller, and in an alloy it also counts how the atoms share the space.", "Our own script averages the atoms' charges, and gives any maximum of the density on a bond between two like atoms of a non-metal or metalloid to those atoms.", "The remaining notes are on the crystal's structure and ground state.", "The gap in r²SCAN is typically 20 to 30% too narrow, by our tests."], "values": {"mean_charges_e": {"In": 2.13, "H": 0.65, "P": 3.88, "O": -1.43}, "charges_of_unlike_sites_e": {"O1": -1.52, "O2": -1.52, "O3": -1.27, "O4": -1.52, "O5": -1.25, "O6": -1.52}, "mean_basin_volumes_Å3": {"In": 11.5, "H": 1.6, "P": 2.8, "O": 16.4}}, "structure": {"cell": {"a": 5.385, "b": 10.392, "c": 10.083, "beta": 118.81}, "sites": [["In", "4e", 0.123, 0.1714, 0.2112], ["H", "4e", 0.0869, 0.0393, 0.7418], ["H", "4e", 0.3752, 0.1547, 0.5289], ["H", "4e", 0.3588, 0.5466, 0.289], ["H", "4e", 0.4035, 0.6857, 0.0257], ["P", "4e", 0.2675, 0.6431, 0.6742], ["O", "4e", 0.06, 0.6666, 0.7363], ["O", "4e", 0.161, 0.7091, 0.5192], ["O", "4e", 0.1506, 0.5501, 0.2401], ["O", "4e", 0.2962, 0.0034, 0.1601], ["O", "4e", 0.42, 0.1378, 0.4471], ["O", "4e", 0.4413, 0.2012, 0.7147]], "relaxed_in": "r²SCAN", "starting_structure": "a calculated one from the Materials Project"}, "ground_state": {"method": "r²SCAN", "program": "our DFT code", "energy_above_hull_meV_per_atom": 0, "magnetic_order": "none"}, "notes_on_the_results": {"notes": ["The basins leave out 4% of the cell, where the density is under 0.001 electrons per bohr³."]}, "run_times": {"this_property": ["Our DFT code, r²SCAN single point with Bader charges (48 atoms, 84 k-points): 46 s on 16 vCPUs (AMD EPYC)."]}}